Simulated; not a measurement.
{"material": "amorphous Hf₀.₈B₀.₂O₁.₉ on Si", "family": "amorphous insulators on silicon, germanium and other cubic channels", "design": {"channel": "Si", "host": "Hf", "guest": "B", "share": 0.2, "nitrogen": 0}, "what": "one periodic stack of amorphous Hf₀.₈B₀.₂O₁.₉ and Si(001), with two interfaces", "formula": "Hf32B8O92Si88", "method": "A stack is periodic, with two abrupt interfaces on Si(001), and has no native oxide, interlayer, hydrogen or fixed charge. The insulator has just enough extra anions to take the electrons of the faces' cut bonds. The insulator was melted and quenched between the faces by the learned potential PET-MAD, with every mass set to 25 u, under restraints that keep the channel whole, its back bonds free of anions, the anions apart and the film unpolarised. Then r²SCAN relaxed it for up to about eight steps at one k-point, with the channel's inner planes held, and lined up the two sides by the potentials at their atoms. The insulator's edges are medians over 6 cells of the glass alone, which PET-MAD quenched and r²SCAN relaxed. They are from PBE0 with 1/ε∞ of exact exchange, in one snapshot of PET-MAD's zero-point and 300 K vibrations. The channel's edges are HSE06's at r²SCAN's lattice, with the valence edge raised as spin–orbit coupling raises r²SCAN's. The code is our DFT code, but for the channel's lattice and spin–orbit shift and the glass's ε∞, which are VASP's.", "check_against_measurements": {"summary": "This method failed its check, against internal photoemission from one group on 12 channels and photoemission from seven groups on silicon. Between channels, a change in the insulator's conduction edge over the channel's valence edge was 0.68 eV off (root mean square), where 0.5 was allowed and predicting no change gives 0.70. A change of insulator was 0.69 eV off for electrons, against 0.64, and 0.87 for holes, against 0.92. Without silica, both were about twice as far off as predicting no change. Against internal photoemission, the conduction edges of insulators other than silica lay 0.5 eV too low on silicon, on average, and 0.5 eV too high on germanium. Barriers for holes were 0.7 eV too high on average, and Al₂O₃'s and HfO₂'s on silicon 0.9 to 2.3 eV too high. Nine of the alloy channels weren't compared, SiGe among them. The channel's gap, which the barrier for electrons subtracts, is unchecked, as are the density, the permittivity and the bonds.", "properties": {}}, "caveats": ["The potential feels no long-range field, and it sets where the ions near the interface end up, and so the interface's dipole. Melting eight pairs again in r²SCAN moved their mean barriers by up to 0.7 eV, and the standard errors leave that out.", "A stack has a gap if r²SCAN gives it over 0.3 eV at its one k-point. The others are averaged in, and the mean is unsound if they are the majority.", "By our own rule, a cell is partly crystallised if its cations' strongest Bragg peak is over half a perfect crystal's. Glassy ones have 0.15 to 0.4 of it, and some lie between.", "The hybrid's gaps of these glasses can miss those of real films by about 2 eV either way. Silica's is 9.9 eV against a measured 8.9 (Afanas'ev and Stesmans, 2000)."], "against_photoemission": "This very pair wasn't compared. In the check's HfO₂ on Si, the insulator's conduction edge over the channel's valence edge is 0.65 eV below the median of 3 series of measurements (whose values span 0.1 eV), and the barrier for holes is 1.12 eV above the median of 6 series of measurements (whose values span 0.6 eV). In the check's Hf₀.₉Si₀.₁O₂ on Si, the insulator's conduction edge over the channel's valence edge is 0.25 eV below one group's measured value, and the barrier for holes is 0.63 eV above one group's measured value. This design may miss by another amount.", "this_stack": {"electron_barrier_ev": 1.143, "hole_barrier_ev": 4.059, "r2scan_gap_at_one_k_point_ev": 1.113}, "mean_of_all_stacks": {"electron_barrier_ev": 1.719, "hole_barrier_ev": 3.484, "percent_with_a_gap": 80.0}, "partly_crystallised": false, "strongest_bragg_peak_of_the_cations": 0.325, "mean_atom_of_the_channel_faces": {"bonds_to_insulator_anions": 2.0, "bonds_to_insulator_cations": 0.0, "bonds_along_the_face": 0.0, "share_with_under_four_bonds": 0.0}, "largest_force_left_ev_angstrom": 0.21, "quench_ps": 14.1, "structure_from_learned_potential": {"lattice_angstrom": [[10.88, 0.0, 0.0], [0.0, 10.88, 0.0], [0.0, 0.0, 29.724]], "sites_fractional": [["Si", 0.9956, 0.9898, 0.445], ["Si", 0.1855, 0.2018, 0.4568], ["Si", 0.9868, 0.4802, 0.4653], ["Si", 0.2791, 0.7589, 0.458], ["Si", 0.4848, 0.9659, 0.4568], ["Si", 0.7793, 0.2746, 0.4573], ["Si", 0.5037, 0.4805, 0.4595], ["Si", 0.7835, 0.7977, 0.4639], ["Si", 0.1153, 0.3703, 0.4128], ["Si", 0.3677, 0.1204, 0.418], ["Si", 0.1332, 0.8607, 0.4095], ["Si", 0.382, 0.6144, 0.413], ["Si", 0.632, 0.372, 0.411], ["Si", 0.8711, 0.1284, 0.4078], ["Si", 0.632, 0.8718, 0.4109], ["Si", 0.877, 0.63, 0.4204], ["Si", 0.9979, 0.2513, 0.3638], ["Si", 0.252, 0.9988, 0.3666], ["Si", 0.9978, 0.7421, 0.3672], ["Si", 0.2483, 0.4958, 0.3678], ["Si", 0.4965, 0.2458, 0.3689], ["Si", 0.7463, 0.0011, 0.3645], ["Si", 0.502, 0.7455, 0.3666], ["Si", 0.7535, 0.507, 0.3685], ["Si", 0.125, 0.125, 0.3203], ["Si", 0.375, 0.375, 0.3203], ["Si", 0.125, 0.625, 0.3203], ["Si", 0.375, 0.875, 0.3203], ["Si", 0.625, 0.125, 0.3203], ["Si", 0.875, 0.375, 0.3203], ["Si", 0.625, 0.625, 0.3203], ["Si", 0.875, 0.875, 0.3203], ["Si", 0.0, 0.0, 0.2745], ["Si", 0.25, 0.25, 0.2745], ["Si", 0.0, 0.5, 0.2745], ["Si", 0.25, 0.75, 0.2745], ["Si", 0.5, 0.0, 0.2745], ["Si", 0.75, 0.25, 0.2745], ["Si", 0.5, 0.5, 0.2745], ["Si", 0.75, 0.75, 0.2745], ["Si", 0.125, 0.375, 0.2288], ["Si", 0.375, 0.125, 0.2288], ["Si", 0.125, 0.875, 0.2288], ["Si", 0.375, 0.625, 0.2288], ["Si", 0.625, 0.375, 0.2288], ["Si", 0.875, 0.125, 0.2288], ["Si", 0.625, 0.875, 0.2288], ["Si", 0.875, 0.625, 0.2288], ["Si", 0.0, 0.25, 0.183], ["Si", 0.25, 0.0, 0.183], ["Si", 0.0, 0.75, 0.183], ["Si", 0.25, 0.5, 0.183], ["Si", 0.5, 0.25, 0.183], ["Si", 0.75, 0.0, 0.183], ["Si", 0.5, 0.75, 0.183], ["Si", 0.75, 0.5, 0.183], ["Si", 0.125, 0.125, 0.1373], ["Si", 0.375, 0.375, 0.1373], ["Si", 0.125, 0.625, 0.1373], ["Si", 0.375, 0.875, 0.1373], ["Si", 0.625, 0.125, 0.1373], ["Si", 0.875, 0.375, 0.1373], ["Si", 0.625, 0.625, 0.1373], ["Si", 0.875, 0.875, 0.1373], ["Si", 0.0009, 0.0022, 0.0906], ["Si", 0.2465, 0.2529, 0.0917], ["Si", 0.0007, 0.502, 0.0919], ["Si", 0.251, 0.7499, 0.0894], ["Si", 0.5015, 0.0001, 0.0899], ["Si", 0.7531, 0.2471, 0.0932], ["Si", 0.4998, 0.5031, 0.0911], ["Si", 0.7424, 0.7557, 0.0902], ["Si", 0.1249, 0.3779, 0.0452], ["Si", 0.373, 0.1303, 0.0474], ["Si", 0.1251, 0.8786, 0.044], ["Si", 0.3848, 0.6313, 0.0426], ["Si", 0.6299, 0.374, 0.0501], ["Si", 0.8766, 0.13, 0.0449], ["Si", 0.6233, 0.8801, 0.0388], ["Si", 0.876, 0.6321, 0.0488], ["Si", 0.9749, 0.2795, 0.9999], ["Si", 0.2671, 0.9929, 0.0007], ["Si", 0.9728, 0.7767, 0.0015], ["Si", 0.2509, 0.5068, 0.0019], ["Si", 0.5214, 0.2348, 0.0054], ["Si", 0.7717, 0.9942, 0.9967], ["Si", 0.4737, 0.782, 0.9898], ["Si", 0.7703, 0.4863, 0.0069], ["O", 0.1864, 0.9355, 0.8704], ["O", 0.0504, 0.5284, 0.5119], ["O", 0.9973, 0.3368, 0.7944], ["O", 0.5815, 0.5538, 0.4984], ["Hf", 0.952, 0.5622, 0.6587], ["O", 0.8934, 0.0658, 0.6402], ["B", 0.8967, 0.192, 0.6293], ["O", 0.0114, 0.9105, 0.6946], ["O", 0.5622, 0.6651, 0.694], ["O", 0.0265, 0.0506, 0.803], ["Hf", 0.9018, 0.9825, 0.7489], ["O", 0.1573, 0.519, 0.8233], ["O", 0.0915, 0.0871, 0.47], ["O", 0.4239, 0.3892, 0.4927], ["O", 0.8481, 0.6516, 0.6158], ["O", 0.8716, 0.8821, 0.9923], ["O", 0.237, 0.6982, 0.505], ["O", 0.0611, 0.5338, 0.9148], ["O", 0.6123, 0.8219, 0.8101], ["B", 0.8493, 0.0359, 0.9043], ["O", 0.1801, 0.7532, 0.5961], ["O", 0.1389, 0.2384, 0.8857], ["O", 0.0822, 0.5053, 0.6114], ["O", 0.6781, 0.1502, 0.6893], ["O", 0.3672, 0.8871, 0.9878], ["O", 0.3937, 0.3445, 0.8221], ["O", 0.7947, 0.1106, 0.8709], ["O", 0.2715, 0.1566, 0.8116], ["Hf", 0.2564, 0.1025, 0.8919], ["O", 0.9921, 0.137, 0.7237], ["Hf", 0.7145, 0.0093, 0.6438], ["O", 0.8262, 0.8934, 0.8195], ["B", 0.4272, 0.4096, 0.9422], ["O", 0.795, 0.4892, 0.8508], ["O", 0.2248, 0.0596, 0.9548], ["Hf", 0.3709, 0.3373, 0.7092], ["O", 0.4483, 0.511, 0.7477], ["O", 0.5485, 0.3198, 0.568], ["O", 0.4203, 0.6422, 0.8401], ["O", 0.7096, 0.5415, 0.9613], ["O", 0.2254, 0.3699, 0.7575], ["Hf", 0.0899, 0.0659, 0.6715], ["O", 0.7166, 0.001, 0.5712], ["O", 0.6173, 0.1864, 0.8258], ["O", 0.2514, 0.7706, 0.6714], ["O", 0.9423, 0.3274, 0.8812], ["O", 0.6648, 0.836, 0.6296], ["Hf", 0.383, 0.0703, 0.6155], ["O", 0.2463, 0.2435, 0.6001], ["Hf", 0.7881, 0.2883, 0.8369], ["Hf", 0.6104, 0.294, 0.6397], ["Hf", 0.3855, 0.0007, 0.7385], ["O", 0.382, 0.863, 0.4714], ["O", 0.5617, 0.9886, 0.504], ["B", 0.3638, 0.2391, 0.8013], ["O", 0.5637, 0.6743, 0.58], ["O", 0.4119, 0.1355, 0.5479], ["Hf", 0.9941, 0.5052, 0.8538], ["O", 0.2988, 0.4804, 0.673], ["Hf", 0.6098, 0.8146, 0.7418], ["O", 0.3157, 0.427, 0.9619], ["Hf", 0.0748, 0.5017, 0.754], ["Hf", 0.3324, 0.297, 0.5433], ["Hf", 0.1545, 0.3543, 0.6428], ["Hf", 0.601, 0.1478, 0.911], ["Hf", 0.5106, 0.7829, 0.8698], ["O", 0.4266, 0.2034, 0.7593], ["O", 0.4259, 0.1503, 0.8968], ["B", 0.0742, 0.619, 0.9469], ["O", 0.8969, 0.8996, 0.472], ["Hf", 0.7995, 0.6948, 0.822], ["O", 0.0316, 0.4155, 0.6942], ["Hf", 0.3347, 0.5156, 0.8062], ["Hf", 0.1717, 0.6023, 0.5556], ["Hf", 0.6745, 0.0034, 0.824], ["Hf", 0.6315, 0.2001, 0.7516], ["Hf", 0.6557, 0.5041, 0.9013], ["O", 0.6003, 0.1265, 0.9801], ["O", 0.4969, 0.3121, 0.9578], ["O", 0.2111, 0.2175, 0.692], ["O", 0.9582, 0.7064, 0.8574], ["O", 0.3818, 0.8992, 0.8404], ["O", 0.7484, 0.9114, 0.7126], ["O", 0.5767, 0.1202, 0.6144], ["O", 0.797, 0.2608, 0.6207], ["O", 0.9477, 0.9683, 0.8968], ["O", 0.194, 0.2679, 0.5054], ["O", 0.9337, 0.5707, 0.7888], ["B", 0.2152, 0.8263, 0.6302], ["O", 0.6719, 0.6755, 0.8728], ["O", 0.5674, 0.0089, 0.7633], ["O", 0.7142, 0.2151, 0.5008], ["O", 0.7075, 0.6617, 0.7631], ["O", 0.4992, 0.7521, 0.9371], ["O", 0.7129, 0.3648, 0.7762], ["O", 0.5711, 0.3509, 0.7068], ["O", 0.8727, 0.3861, 0.9903], ["O", 0.6817, 0.3168, 0.8937], ["O", 0.435, 0.0142, 0.6785], ["O", 0.9981, 0.7186, 0.9514], ["Hf", 0.1035, 0.2032, 0.7731], ["O", 0.7154, 0.7788, 0.5111], ["Hf", 0.3675, 0.6431, 0.7021], ["O", 0.0118, 0.2315, 0.9499], ["Hf", 0.6771, 0.6478, 0.6354], ["O", 0.4755, 0.4798, 0.9096], ["O", 0.1914, 0.8294, 0.8041], ["O", 0.7758, 0.5258, 0.6858], ["O", 0.1621, 0.6114, 0.98], ["O", 0.2122, 0.9585, 0.6295], ["Hf", 0.6044, 0.1366, 0.5439], ["B", 0.0312, 0.2667, 0.9061], ["B", 0.2606, 0.883, 0.8368], ["O", 0.4202, 0.8149, 0.7382], ["O", 0.7757, 0.0437, 0.9426], ["O", 0.8814, 0.3743, 0.4758], ["O", 0.5973, 0.4805, 0.6231], ["O", 0.0351, 0.6529, 0.7068], ["O", 0.3258, 0.4933, 0.566], ["O", 0.4507, 0.9232, 0.5864], ["Hf", 0.0159, 0.8849, 0.8403], ["O", 0.5959, 0.9677, 0.8833], ["O", 0.2044, 0.9877, 0.729], ["Hf", 0.6547, 0.5026, 0.735], ["O", 0.9808, 0.8224, 0.7721], ["Hf", 0.516, 0.5044, 0.558], ["O", 0.2368, 0.6296, 0.7506], ["Hf", 0.605, 0.8525, 0.5593], ["Hf", 0.1316, 0.8048, 0.7348], ["O", 0.0187, 0.2274, 0.6319], ["O", 0.4281, 0.2544, 0.6531], ["O", 0.7876, 0.1176, 0.7775]]}, "structure_after_r2scan": {"lattice_angstrom": [[10.88, 0.0, 0.0], [0.0, 10.88, 0.0], [0.0, 0.0, 29.724]], "sites_fractional": [["Si", 0.9978, 0.9902, 0.4446], ["Si", 0.1919, 0.1973, 0.4532], ["Si", 0.9872, 0.4727, 0.4654], ["Si", 0.2742, 0.7591, 0.4573], ["Si", 0.4813, 0.9639, 0.4573], ["Si", 0.7773, 0.2702, 0.4575], ["Si", 0.5095, 0.4854, 0.4577], ["Si", 0.7864, 0.7994, 0.4632], ["Si", 0.1157, 0.3671, 0.4123], ["Si", 0.3702, 0.1172, 0.4165], ["Si", 0.1329, 0.8608, 0.4088], ["Si", 0.3799, 0.6142, 0.4135], ["Si", 0.6333, 0.3703, 0.4108], ["Si", 0.8709, 0.127, 0.4082], ["Si", 0.6325, 0.873, 0.412], ["Si", 0.8793, 0.6282, 0.422], ["Si", 0.9965, 0.2503, 0.3636], ["Si", 0.2519, 0.9972, 0.3657], ["Si", 0.9971, 0.7411, 0.3671], ["Si", 0.2476, 0.4949, 0.3675], ["Si", 0.4973, 0.2457, 0.3682], ["Si", 0.7459, 0.001, 0.3645], ["Si", 0.5018, 0.7459, 0.367], ["Si", 0.7549, 0.507, 0.3686], ["Si", 0.125, 0.125, 0.3203], ["Si", 0.375, 0.375, 0.3203], ["Si", 0.125, 0.625, 0.3203], ["Si", 0.375, 0.875, 0.3203], ["Si", 0.625, 0.125, 0.3203], ["Si", 0.875, 0.375, 0.3203], ["Si", 0.625, 0.625, 0.3203], ["Si", 0.875, 0.875, 0.3203], ["Si", 0.0, 0.0, 0.2745], ["Si", 0.25, 0.25, 0.2745], ["Si", 0.0, 0.5, 0.2745], ["Si", 0.25, 0.75, 0.2745], ["Si", 0.5, 0.0, 0.2745], ["Si", 0.75, 0.25, 0.2745], ["Si", 0.5, 0.5, 0.2745], ["Si", 0.75, 0.75, 0.2745], ["Si", 0.125, 0.375, 0.2288], ["Si", 0.375, 0.125, 0.2288], ["Si", 0.125, 0.875, 0.2288], ["Si", 0.375, 0.625, 0.2288], ["Si", 0.625, 0.375, 0.2288], ["Si", 0.875, 0.125, 0.2288], ["Si", 0.625, 0.875, 0.2288], ["Si", 0.875, 0.625, 0.2288], ["Si", 0.0, 0.25, 0.183], ["Si", 0.25, 0.0, 0.183], ["Si", 0.0, 0.75, 0.183], ["Si", 0.25, 0.5, 0.183], ["Si", 0.5, 0.25, 0.183], ["Si", 0.75, 0.0, 0.183], ["Si", 0.5, 0.75, 0.183], ["Si", 0.75, 0.5, 0.183], ["Si", 0.125, 0.125, 0.1373], ["Si", 0.375, 0.375, 0.1373], ["Si", 0.125, 0.625, 0.1373], ["Si", 0.375, 0.875, 0.1373], ["Si", 0.625, 0.125, 0.1373], ["Si", 0.875, 0.375, 0.1373], ["Si", 0.625, 0.625, 0.1373], ["Si", 0.875, 0.875, 0.1373], ["Si", 0.0002, 0.0024, 0.0907], ["Si", 0.2454, 0.2533, 0.0924], ["Si", 0.9999, 0.5026, 0.092], ["Si", 0.2505, 0.7495, 0.0896], ["Si", 0.5003, 0.0018, 0.0898], ["Si", 0.7528, 0.2473, 0.093], ["Si", 0.4996, 0.5032, 0.091], ["Si", 0.742, 0.7559, 0.0897], ["Si", 0.1238, 0.3768, 0.0457], ["Si", 0.3691, 0.1315, 0.0474], ["Si", 0.1229, 0.8771, 0.0442], ["Si", 0.3834, 0.6306, 0.0418], ["Si", 0.629, 0.3737, 0.0496], ["Si", 0.8773, 0.1309, 0.0441], ["Si", 0.6208, 0.882, 0.0383], ["Si", 0.8751, 0.6313, 0.0477], ["Si", 0.9759, 0.2812, 0.9995], ["Si", 0.2633, 0.9925, 0.0017], ["Si", 0.9719, 0.7769, 0.001], ["Si", 0.2459, 0.5069, 0.0022], ["Si", 0.5134, 0.2401, 0.0052], ["Si", 0.7733, 0.9926, 0.9972], ["Si", 0.4695, 0.7843, 0.9907], ["Si", 0.7703, 0.4837, 0.0065], ["O", 0.1877, 0.93, 0.872], ["O", 0.0542, 0.5175, 0.5123], ["O", 0.9572, 0.3293, 0.8024], ["O", 0.592, 0.5612, 0.4952], ["Hf", 0.9353, 0.5749, 0.6606], ["O", 0.8879, 0.0614, 0.6441], ["B", 0.8855, 0.1853, 0.6296], ["O", 0.0014, 0.9099, 0.6978], ["O", 0.5474, 0.6618, 0.6936], ["O", 0.0117, 0.0401, 0.8079], ["Hf", 0.8965, 0.9834, 0.7516], ["O", 0.142, 0.4992, 0.8217], ["O", 0.0945, 0.0877, 0.4691], ["O", 0.4352, 0.3979, 0.4947], ["O", 0.8339, 0.6686, 0.6186], ["O", 0.8703, 0.8807, 0.9898], ["O", 0.2226, 0.7042, 0.5044], ["O", 0.0662, 0.5399, 0.913], ["O", 0.6038, 0.8206, 0.8101], ["B", 0.8417, 0.0391, 0.9051], ["O", 0.1791, 0.7516, 0.5971], ["O", 0.1064, 0.2214, 0.8761], ["O", 0.0648, 0.5233, 0.6143], ["O", 0.6706, 0.1552, 0.6907], ["O", 0.3629, 0.8894, 0.9853], ["O", 0.373, 0.3499, 0.8206], ["O", 0.7874, 0.1111, 0.8708], ["O", 0.2641, 0.1529, 0.8138], ["Hf", 0.2417, 0.1014, 0.8936], ["O", 0.0006, 0.1379, 0.7301], ["Hf", 0.7077, 0.0092, 0.6457], ["O", 0.8166, 0.8888, 0.8238], ["B", 0.4161, 0.4154, 0.9405], ["O", 0.7822, 0.492, 0.8506], ["O", 0.2147, 0.0596, 0.956], ["Hf", 0.3478, 0.3127, 0.7041], ["O", 0.4436, 0.5292, 0.7549], ["O", 0.5491, 0.3169, 0.567], ["O", 0.39, 0.6587, 0.8449], ["O", 0.7059, 0.5408, 0.9614], ["O", 0.189, 0.3395, 0.7533], ["Hf", 0.0799, 0.0663, 0.674], ["O", 0.7124, 0.0013, 0.5735], ["O", 0.6061, 0.1845, 0.8261], ["O", 0.2388, 0.7634, 0.6741], ["O", 0.9243, 0.3362, 0.8873], ["O", 0.6496, 0.8394, 0.6331], ["Hf", 0.3814, 0.0528, 0.6193], ["O", 0.2051, 0.3176, 0.5886], ["Hf", 0.7789, 0.2902, 0.8366], ["Hf", 0.5988, 0.2943, 0.6395], ["Hf", 0.373, 0.9947, 0.7478], ["O", 0.3799, 0.8599, 0.4718], ["O", 0.5481, 0.9905, 0.5072], ["B", 0.3496, 0.2412, 0.8016], ["O", 0.5674, 0.6753, 0.5777], ["O", 0.3986, 0.1378, 0.5569], ["Hf", 0.9818, 0.5055, 0.8554], ["O", 0.2858, 0.4733, 0.6781], ["Hf", 0.5999, 0.8132, 0.742], ["O", 0.3028, 0.4357, 0.9582], ["Hf", 0.0606, 0.4989, 0.7536], ["Hf", 0.3352, 0.306, 0.5443], ["Hf", 0.1267, 0.3653, 0.6426], ["Hf", 0.5872, 0.15, 0.9106], ["Hf", 0.5011, 0.7879, 0.8712], ["O", 0.4125, 0.204, 0.7603], ["O", 0.4104, 0.1527, 0.8976], ["B", 0.0733, 0.6218, 0.9466], ["O", 0.8999, 0.9006, 0.4723], ["Hf", 0.7843, 0.692, 0.8225], ["O", 0.0013, 0.4212, 0.6946], ["Hf", 0.3226, 0.5272, 0.8097], ["Hf", 0.1725, 0.6017, 0.555], ["Hf", 0.6671, 0.0025, 0.8244], ["Hf", 0.6178, 0.1996, 0.7524], ["Hf", 0.6467, 0.5024, 0.9026], ["O", 0.5843, 0.1301, 0.978], ["O", 0.4875, 0.3235, 0.9588], ["O", 0.2092, 0.2081, 0.6775], ["O", 0.9426, 0.7006, 0.8586], ["O", 0.3742, 0.9096, 0.8304], ["O", 0.7409, 0.9111, 0.7154], ["O", 0.5683, 0.1135, 0.6173], ["O", 0.7819, 0.2446, 0.6179], ["O", 0.9424, 0.9727, 0.8987], ["O", 0.2169, 0.2634, 0.5005], ["O", 0.9251, 0.5692, 0.789], ["B", 0.2072, 0.8215, 0.6327], ["O", 0.652, 0.6726, 0.8716], ["O", 0.5607, 0.008, 0.7644], ["O", 0.7076, 0.2079, 0.5003], ["O", 0.6964, 0.659, 0.7629], ["O", 0.4956, 0.7529, 0.9376], ["O", 0.6956, 0.3642, 0.776], ["O", 0.5465, 0.3517, 0.706], ["O", 0.8723, 0.3853, 0.9877], ["O", 0.6699, 0.3173, 0.8935], ["O", 0.4207, 0.0284, 0.6871], ["O", 0.9989, 0.723, 0.9499], ["Hf", 0.0822, 0.2043, 0.7885], ["O", 0.7165, 0.7869, 0.5112], ["Hf", 0.3569, 0.6376, 0.7051], ["O", 0.0246, 0.2363, 0.9496], ["Hf", 0.6628, 0.6495, 0.6361], ["O", 0.4652, 0.4805, 0.9062], ["O", 0.178, 0.8205, 0.8068], ["O", 0.7586, 0.5267, 0.6856], ["O", 0.153, 0.6109, 0.982], ["O", 0.204, 0.9536, 0.6332], ["Hf", 0.5994, 0.1374, 0.5458], ["B", 0.017, 0.266, 0.9051], ["B", 0.2542, 0.8825, 0.8354], ["O", 0.4107, 0.811, 0.7392], ["O", 0.7679, 0.0463, 0.9432], ["O", 0.8794, 0.3692, 0.4768], ["O", 0.5948, 0.4787, 0.6207], ["O", 0.0242, 0.6547, 0.7097], ["O", 0.3374, 0.5142, 0.5626], ["O", 0.4445, 0.9114, 0.5897], ["Hf", 0.0058, 0.8772, 0.8446], ["O", 0.5819, 0.9692, 0.883], ["O", 0.1968, 0.9811, 0.7319], ["Hf", 0.6365, 0.5012, 0.7352], ["O", 0.9697, 0.8216, 0.7748], ["Hf", 0.5235, 0.5058, 0.5538], ["O", 0.2234, 0.6226, 0.7536], ["Hf", 0.6049, 0.8532, 0.5588], ["Hf", 0.1204, 0.8031, 0.7373], ["O", 0.0042, 0.2265, 0.6324], ["O", 0.4144, 0.2598, 0.6445], ["O", 0.778, 0.1176, 0.7778]]}, "definitions": "The barrier for holes is the channel's valence edge less the insulator's, and that for electrons is the insulator's conduction edge less the channel's. By our own rule, the glass's valence edge passes over one filled level for every 20 anions, which in oxides usually puts it 0.2 to 0.7 eV under the highest, and with nitrogen can put it further. Its conduction edge passes over up to as many empty levels that are spread over fewer than ten atoms.", "run_times": ["r²SCAN and HSE06 on the channel's crystal in our DFT code (8 atoms): 26 s on 16 vCPUs (Intel Xeon).", "melt, quench and vibrations of the glass with PET-MAD, 6 runs (116 atoms): 1,076 to 4,463 s each on 4 vCPUs (AMD EPYC, Intel Xeon).", "r²SCAN relaxation of the glass in our DFT code, 6 runs (116 atoms): 196 to 1,174 s each on 16 vCPUs (AMD EPYC, Intel Xeon).", "levels of the glass in our DFT code, once with HSE06 and twice with dielectric-dependent PBE0, 6 runs (116 atoms): 834 to 1,668 s each on 16 vCPUs (Intel Xeon).", "melt and quench of the insulator on the channel with PET-MAD, 10 runs (220 atoms): 601 to 1,314 s each on 16 vCPUs (AMD EPYC, Intel Xeon).", "r²SCAN relaxation of the stack in our DFT code, 10 runs (220 atoms): 128 to 435 s each on 16 vCPUs (AMD EPYC, Intel Xeon)."]}